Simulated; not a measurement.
{"formula": "GdPdIn2", "space_group": "Cmcm", "property": "plasma frequency and Fermi velocity", "method": {"name": "r²SCAN", "program": "The DFT code and BoltzTraP2 26.3.1", "known_error": "In our tests on 28 metals, its plasma frequencies missed the measured ones by 13% in the median and were mostly too high, most of all in the magnets Fe and FeSn, at 1.7 and 2.6 times the measured."}, "notes": ["BoltzTraP2 interpolated the bands from 3820 irreducible k-points. The sums over the Fermi surface are at 300 K, without spin–orbit coupling. The plasma frequency is Drude's, unscreened. All electrons are taken to have one mean free path λ, which isn't calculated. Correlations that make electrons heavier are left out.", "These are the figures of the magnetic order that is given, and can change much with that order.", "The remaining notes are on the crystal's structure and ground state.", "r²SCAN can choose the wrong magnetic order in a metal."], "caution": "The crystal's structure or ground state is in some doubt; see the notes after the results.", "structure": {"cell": {"a": 4.548, "b": 10.601, "c": 7.398}, "sites": [["Gd", "4c", 0, 0.0736, 0.25], ["Pd", "4c", 0, 0.7926, 0.25], ["In", "8f", 0, 0.3618, 0.0494]], "relaxed_in": "r²SCAN", "starting_structure": "a calculated one from the Alexandria database"}, "values": {"plasma_frequency_eV": 3.79, "rms_fermi_velocity_1e5_m_per_s": 5.31, "resistivity_times_mean_free_path_1e-16_ohm_m2": 20.2, "lowest_plasma_frequency_eV": 3.49, "highest_plasma_frequency_eV": 3.95, "resistivity_times_mean_free_path_along_best_axis_1e-16_ohm_m2": 18.8, "resistivity_times_mean_free_path_along_worst_axis_1e-16_ohm_m2": 22.6, "spin_polarisation_of_current_percent": -22}, "ground_state": {"method": "r²SCAN", "program": "dft", "energy_above_hull_meV_per_atom": 0, "magnetic_order": "ferromagnetic"}, "notes_on_the_results": {"notes": ["The plasma frequency is 3.95 eV along a, 3.90 along b and 3.49 along c, with a root mean square of 3.79.", "The resistivity times λ is 18.8 × 10⁻¹⁶ Ω m² along a, 19.5 along b and 22.6 along c, with a harmonic mean of 20.2.", "The mean plasma frequency is 2.36 eV for the majority spin and 2.96 eV for the minority spin, which add in squares. In these sums the two spins have 0.15 and 0.28 states per eV and atom, with root-mean-square velocities of 5.56 and 5.16 × 10⁵ m/s. With one relaxation time, the current's spin polarisation is 22%, in favour of the minority spin.", "The remaining notes are on the crystal's structure and ground state.", "Learned potentials relaxed some other structures of this formula and put them higher, and DFT didn't calculate them, so one may still be lower."]}, "run_times": {"this_property": ["r²SCAN single point with band energies, 17 runs (8 atoms, 768 k-points, spin-polarised): from 21 s (bands at 466 k-points) to 2.3 min (bands at 545 k-points) on 16 vCPUs, summing to 9.7 min.", "BoltzTraP2, band interpolation and Boltzmann transport, 4 runs (8 atoms): from 6 s (11 bands, 90 irreducible k-points) to 18 s (12 bands, 1,400 irreducible k-points) on 4 vCPUs (Intel Xeon), summing to 42 s.", "BoltzTraP2, band interpolation and Boltzmann transport (8 atoms, 12 bands, 3,820 irreducible k-points): 55 s on 32 vCPUs (AMD EPYC).", "Together these used 3.1 vCPU-hours."]}}